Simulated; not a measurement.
{"formula": "Pb2Zn3(PO4)2(TeO3)2", "space_group": "P2_1/c", "property": "elastic stiffness", "method": {"name": "r²SCAN, from the stresses under strains of about 1% with the atoms relaxed, at 0 K", "program": "dft", "known_error": "In our tests of r²SCAN on semiconductors and insulators without moments, the bulk modulus was typically 6% from the measured one (167 crystals), and the shear modulus 4%, mostly too high (57)."}, "notes": ["The constants are the independent ones, in Voigt's notation, with x along a and y in the plane of a and b.", "The first three moduli are a polycrystal's, as Hill's means of Reuss's and Voigt's bounds, and they give the sound speeds and the Debye temperature. The hydrostatic bulk modulus is a single crystal's, in the limit of zero pressure. The minimum conductivity is Cahill's estimate of what vibrations alone would carry in the same solid fully disordered, at high temperature, and isn't the crystal's.", "An elastically stable crystal can still have unstable vibrations.", "The values leave out spin–orbit coupling.", "The remaining notes are on the crystal's structure and ground state.", "The gap in r²SCAN is typically 20 to 30% too narrow, by our tests.", "With spin–orbit coupling a gap in r²SCAN is usually too narrow, so it needn't be nearer the real one than the gap without."], "caution": "The crystal's structure or ground state is in some doubt; see the notes after the results.", "structure": {"cell": {"a": 5.272, "b": 7.886, "c": 15.246, "beta": 89.62}, "sites": [["Pb", "4e", 0.4996, 0.0545, 0.1969], ["Zn", "2a", 0, 0, 0], ["Zn", "4e", 0.0124, 0.1149, 0.6149], ["P", "4e", 0.0385, 0.2436, 0.8064], ["Te", "4e", 0.4892, 0.2219, 0.4872], ["O", "4e", 0.0911, 0.1037, 0.8741], ["O", "4e", 0.1539, 0.0869, 0.3379], ["O", "4e", 0.1906, 0.1985, 0.721], ["O", "4e", 0.2449, 0.7555, 0.7133], ["O", "4e", 0.2473, 0.736, 0.4311], ["O", "4e", 0.2913, 0.1122, 0.0491], ["O", "4e", 0.297, 0.0456, 0.5409]], "relaxed_in": "r²SCAN", "starting_structure": "a measured one from the Crystallography Open Database"}, "values": {"bulk_modulus_GPa": 68.3, "shear_modulus_GPa": 30.4, "young_modulus_GPa": 79.5, "poisson_ratio": 0.31, "elastically_stable": true, "elastic_constants_GPa": {"C11": 137, "C12": 51.9, "C13": 62.6, "C22": 84.3, "C23": 40.5, "C33": 109, "C44": 23.2, "C55": 31.5, "C66": 43.6, "C15": 6.1, "C25": 3.5, "C35": 2.0, "C46": 1.0}, "density_g_per_cm3": 6.03, "hydrostatic_bulk_modulus_GPa": 65.5, "bulk_modulus_bounds_GPa": [65.5, 71.2], "shear_modulus_bounds_GPa": [29.5, 31.4], "universal_anisotropy_index": 0.4, "bulk_over_shear_modulus": 2.25, "young_moduli_along_x_y_z_GPa": [88.8, 61.1, 76.0], "linear_compressibilities_along_x_y_z_per_TPa": [1.93, 8.34, 5.0], "longitudinal_sound_speed_km_per_s": 4.25, "transverse_sound_speed_km_per_s": 2.25, "mean_sound_speed_km_per_s": 2.51, "debye_temperature_K": 312, "minimum_lattice_thermal_conductivity_W_per_m_K": 0.85}, "measured": ["Measured on Zn3Pb2Te2P2O14 (monoclinic): density 6.003 g/cm³ (calculated from X-ray cell)."], "ground_state": {"method": "r²SCAN", "program": "dft", "energy_above_hull_meV_per_atom": 0, "magnetic_order": "none"}, "notes_on_the_results": {"notes": ["The remaining notes are on the crystal's structure and ground state.", "The ground state's band edges weren't searched for again with spin–orbit coupling, so its gap with that may be too wide."]}, "run_times": {"this_property": ["r²SCAN relaxation in a fixed cell for the elastic constants, 9 runs (46 atoms, 30 k-points): from 41 s (6 steps) to 1.7 min (8 steps) on 16 vCPUs (Intel Xeon), summing to 11 min."]}}